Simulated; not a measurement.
{"formula": "Ga2ZrCl6", "space_group": "P2_1/c", "property": "orbital make-up of the electronic states", "method": {"name": "r²SCAN+rVV10, with Löwdin's projections of the states", "program": "our DFT code", "known_error": "In our tests on 61 crystals, our DFT code and VASP agreed within 0.05 eV on a centre and 1 point on a share nine times in ten, but another choice of orbitals often changes a share by 10 to 60% of itself, and typically moves a centre by 0.1 eV, or by 0.3 for an early metal's d and 0.7 for a metal's p."}, "notes": ["Our DFT code projects the states on free atoms' orbitals, made orthogonal by Löwdin's method, and our own script averages over energy, so counts and shares are approximate.", "A shell's centre is the mean energy of the middle 80% of its filled states, over all its element's atoms, and its marks are the means around their 10% and 90% points. Its count includes its share of the bonds, so a formally empty shell has one too.", "Energies are from the valence-band top, and states are counted down to −17 eV. A shell may have gaps between its marks, so its centre is a mean and needn't be a level. Weight in a distant band can pull a mark far out, and the centre too.", "The shares of the highest filled and the lowest empty state are means over any states that are degenerate with them. Those within 0.3 eV can differ, since a flatter band nearby can outweigh that state.", "The rest of the states lies in shells that aren't named, such as most elements' outer s, or in no orbital, as between the atoms. Most metals' empty p shells aren't projected on, so their neighbours' counts and shares take in part of that weight.", "The remaining notes are on the crystal's structure and ground state.", "The gap of a halide in r²SCAN+rVV10 is typically 25 to 35% too narrow, by our tests."], "caution": "The crystal's structure or ground state is in some doubt; see the notes after the results.", "structure": {"cell": {"a": 6.769, "b": 7.345, "c": 11.56, "beta": 123.8}, "sites": [["Ga", "4e", 0.2922, 0.0976, 0.7724], ["Zr", "2a", 0, 0, 0], ["Cl", "4e", 0.148, 0.0234, 0.2492], ["Cl", "4e", 0.2301, 0.7173, 0.0499], ["Cl", "4e", 0.3446, 0.1805, 0.0419]], "relaxed_in": "r²SCAN+rVV10", "starting_structure": "a calculated one from the Alexandria database"}, "values": {"filled_shells": {"Ga 4s": {"electrons_per_atom": 2.0, "centre_eV": -2.32, "lower_mark_eV": -4.9, "upper_mark_eV": -0.2}, "Ga 4p": {"electrons_per_atom": 0.8, "centre_eV": null, "lower_mark_eV": null, "upper_mark_eV": -1.6}, "Zr 4d": {"electrons_per_atom": 2.4, "centre_eV": null, "lower_mark_eV": null, "upper_mark_eV": -1.8}, "Cl 3p": {"electrons_per_atom": 5.4, "centre_eV": -2.49, "lower_mark_eV": -4.0, "upper_mark_eV": -1.2}}, "shares_within_0.3_eV_of_the_valence_band_top_percent": {"Cl 3p": 48, "Ga 4s": 47, "Zr 4d": 3, "Ga 4p": 2, "the rest": 1}, "shares_within_0.3_eV_of_the_conduction_band_bottom_percent": {"Zr 4d": 77, "Cl 3p": 13, "Ga 4p": 7, "the rest": 3}, "shares_of_the_highest_filled_state_percent": {"Cl 3p": 51, "Ga 4s": 47, "Ga 4p": 1, "the rest": 1}, "shares_of_the_lowest_empty_state_percent": {"Zr 4d": 75, "Ga 4p": 10, "Cl 3p": 10, "the rest": 4}}, "ground_state": {"method": "r²SCAN+rVV10", "program": "our DFT code", "energy_above_hull_meV_per_atom": 44, "magnetic_order": "none"}, "notes_on_the_results": {"notes": ["Part of Ga 4p lies far down, among the s bands, which pull its lower mark down to −14.8 eV, and can pull its centre too, which comes out at −5.20 eV, so neither is given as a value.", "Part of Zr 4d lies far down, among the s bands, which pull its lower mark down to −12.7 eV, and can pull its centre too, which comes out at −4.14 eV, so neither is given as a value.", "The remaining notes are on the crystal's structure and ground state.", "The crystal's relaxation moved far from the starting structure."]}, "run_times": {"this_property": ["Our DFT code, r²SCAN+rVV10 single point with density of states (18 atoms, 48 k-points, 384-point k-mesh for the density of states): 26 s on 16 vCPUs (AMD EPYC)."]}}